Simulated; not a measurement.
{"material": "PtCoO₂ on Si(110)", "family": "metallic compounds on silicon and germanium", "design": {"semiconductor": "Si", "face": "(110)", "contact": "PtCoO2"}, "name": "PtCoO₂ on Si(110)", "semiconductor": "Si", "semiconductor_face": "(110)", "contact": "PtCoO2", "contact_structure": "delafossite", "contact_space_group": "R-3m", "spin": "none, so any magnetic order is left out", "terminating_element": null, "segregated_element": null, "method": "Periodic cells of alternating semiconductor and contact, each with two interfaces and its own orientation of the contact, which takes the strain. The learned potential PET-MAD chose each cell's endings and arrangement. Our DFT code then relaxed all but the semiconductor's middle in r²SCAN (PAW, 480 eV). A barrier joins r²SCAN's Fermi level to the bulk's HSE06 band edges through the electrostatic potential in that middle, with spin–orbit coupling in the valence edge. It and the interface energy are means of the cell's two interfaces. The interface energy is against the bulk semiconductor and the strained contact, whose strain energy is the learned potential's, at the chemical potentials given, which are in the middle of any range that is left free, and against the pure element for any added atoms. That with no reservoir has each cell at the potentials that favour it least, of those that the two crystals allow. A relaxation has settled once its forces are under 0.12 eV/Å and the next step promises under 0.03 eV, or once they are under 0.35 eV/Å and two steps have gained under 0.03 eV.", "check_against_measurements": {"summary": "This method failed its comparison with measurements on such contacts. Against published barriers of 12 compound contacts on Si and Ge, half of them sputtered nitrides and most with one reading, it was 0.30 eV off (root mean square). The difference between two contacts was 0.36 eV off, which is worse than the 0.26 eV of predicting none, and had the right sign in only 7 of 18 pairs that differ by 0.2 eV or more. Three of the nitrides, including the worst miss, had an amorphous layer at the interface, which the calculation lacks, but it fails without them too. SiGe and interface energies are unchecked. So these values are this method's, and aren't known to be a real contact's.", "properties": {}}, "notes": ["every interface is clean and at 0 K; the search lets the outer 3 to 4 Å of each crystal mix, which for a reactive metal can take up most or all of the contact, as that may be only 11 Å thick", "the search is short and can miss the lowest arrangement, and the barriers have no image lowering or band bending", "the k-mesh is shifted to leave out the zone's centre, so states at a band's very edge aren't sampled; a negative barrier means that the Fermi level lies in the band, and its size is rough", "VASP supplied the band edges' small steps from the k-mesh to the true extrema, and the spin–orbit shift"], "caution": "Some of these results are doubtful; see the notes after them.", "electron_barrier_eV": 0.04, "hole_barrier_eV": 1.08, "hse06_band_gap_eV": 1.12, "interface_energy_J_per_m2": -5.49, "interface_energy_with_no_reservoir_J_per_m2": -3.4, "values_are": "means over the cells", "cells_without_a_result": 0, "barrier_standard_error_eV": 0.12, "barrier_standard_error_is": "from these cells' scatter", "chemical_potentials_against_the_elements_eV": {"Si": 0.0, "Pt": -1.44, "Co": -1.44, "O": -0.72}, "cells": [{"contact_face": "(0001)", "contact_strains_percent": [4.9, -3.6], "area_angstrom2": 83.7, "formula": "Co24O75Pt36Si105", "electron_barrier_eV": -0.08, "hole_barrier_eV": 1.2, "interface_energy_J_per_m2": -5.46, "rough_electron_barriers_at_the_semiconductors_upper_and_lower_faces_from_the_field_in_its_middle_eV": [-0.01, -0.15], "k_mesh": [6, 2, 1], "largest_force_eV_per_angstrom": 0.103, "relaxation_settled": true, "thickest_mixed_layer_angstrom": 3.6, "contact_atoms": 135, "contact_atoms_over_3.6_angstrom_from_the_semiconductors": 83, "structure_from_the_learned_potential": {"lattice_angstrom": [[0.0, 5.44, 0.0], [-15.386, 0.0, 0.0], [-0.646, -1.48, 41.397]], "species": ["Pt", "Pt", "Pt", "Pt", "Pt", "Pt", "Pt", "Pt", "Pt", "Pt", "Pt", "Pt", "Si", "Si", "O", "O", "O", "Si", "Si", "O", "Si", "O", "O", "O", "Si", "O", "Si", "Si", "O", "O", "O", "O", "O", "Si", "Si", "Si", "Si", "Si", "Si", "Si", "Si", "O", "Si", "Si", "Si", "Si", "Si", "Si", "Si", "Si", "Si", "Si", "Si", "Si", "Si", "Si", "Si", "Si", "Si", "Si", "Si", "Si", "Si", "Si", "Si", "Si", "Si", "Si", "Si", "Si", "Si", "Si", "Si", "Si", "Si", "Si", "Si", "Si", "Si", "Si", "Si", "Si", "Si", "Si", "Si", "Si", "Si", "Si", "Si", "Si", "Si", "Si", "Si", "Si", "Si", "Si", "Si", "Si", "Si", "Si", "Si", "Si", "Si", "Si", "Si", "Si", "Si", "Si", "Si", "Si", "Si", "Si", "Si", "Si", "Si", "Si", "Si", "Si", "Si", "Si", "Si", "Si", "O", "Si", "O", "O", "O", "O", "O", "Si", "O", "O", "Si", "O", "Si", "O", "Si", "O", "Si", "O", "Si", "Si", "O", "Si", "Pt", "Pt", "Pt", "Pt", "Pt", "Pt", "Pt", "Pt", "Pt", "Pt", "Pt", "Pt", "O", "O", "O", "O", "O", "O", "O", "O", "O", "O", "O", "O", "Co", "Co", "Co", "Co", "Co", "Co", "Co", "Co", "Co", "Co", "Co", "Co", "O", "O", "O", "O", "O", "O", "O", "O", "O", "O", "O", "O", "Pt", "Pt", "Pt", "Pt", "Pt", "Pt", "Pt", "Pt", "Pt", "Pt", "Pt", "Pt", "O", "O", "O", "O", "O", "O", "O", "O", "O", "O", "O", "O", "Co", "Co", "Co", "Co", "Co", "Co", "Co", "Co", "Co", "Co", "Co", "Co", "O", "O", "O", "O", "O", "O", "O", "O", "O", "O", "O", "O"], "cartesian_positions_angstrom": [[-2.478, 5.011, -14.71], [-4.988, 0.93, -14.721], [-4.898, 3.644, -14.722], [-9.914, 3.813, -14.746], [-7.429, 2.294, -14.732], [-10.059, 1.159, -14.786], [-12.355, 5.073, -14.686], [-12.914, 2.303, -14.639], [-2.401, 2.291, -14.63], [-7.489, 4.997, -14.597], [-15.333, 3.704, -14.502], [-15.298, 0.974, -14.017], [-1.809, 1.383, -12.701], [-10.597, 1.31, -12.697], [-2.688, 5.294, -12.578], [-7.188, 2.56, -12.553], [-5.06, 0.903, -12.514], [-7.862, 4.168, -12.525], [-15.025, 4.654, -12.496], [-11.629, 5.384, -12.535], [-13.316, 2.473, -12.47], [-4.783, 3.598, -12.371], [-9.501, 3.909, -12.276], [-11.569, 2.585, -11.951], [-4.151, 5.048, -11.853], [-13.663, 3.958, -11.86], [-5.716, 2.294, -11.821], [-11.003, 4.14, -11.599], [-9.497, 1.162, -11.512], [-13.745, 1.474, -11.257], [-1.854, 1.977, -11.178], [-0.486, 4.762, -11.097], [-7.235, 4.565, -11.047], [-9.54, 0.95, -9.886], [-13.475, 1.012, -9.692], [-1.928, 1.358, -9.615], [-7.495, 5.393, -9.618], [-3.917, 0.106, -9.585], [-5.77, 1.54, -9.58], [-0.13, 5.318, -9.562], [-11.478, 5.162, -9.546], [-9.553, 2.406, -9.168], [-13.456, 2.574, -7.8], [-1.97, 2.723, -7.712], [-3.852, 4.119, -7.704], [-5.76, 2.788, -7.624], [-15.385, 3.943, -7.694], [-7.604, 4.184, -7.604], [-9.562, 2.913, -7.583], [-11.598, 4.013, -7.557], [-13.493, 1.35, -5.783], [-9.608, 1.363, -5.786], [-5.732, 1.378, -5.749], [-1.919, 1.349, -5.788], [-11.566, 0.03, -5.734], [-7.66, 0.068, -5.71], [-3.835, 0.007, -5.763], [-0.001, -0.047, -5.804], [-11.539, 4.08, -3.846], [-7.693, 4.08, -3.846], [-3.846, 4.08, -3.846], [0.0, 4.08, -3.846], [-9.616, 2.72, -3.846], [-5.77, 2.72, -3.846], [-1.923, 2.72, -3.846], [-13.462, 2.72, -3.846], [-9.616, 1.36, -1.923], [-5.77, 1.36, -1.923], [-1.923, 1.36, -1.923], [-13.462, 1.36, -1.923], [-7.693, 0.0, -1.923], [-3.846, 0.0, -1.923], [0.0, 0.0, -1.923], [-11.539, 0.0, -1.923], [-7.693, 4.08, 0.0], [-3.846, 4.08, 0.0], [0.0, 4.08, 0.0], [-11.539, 4.08, 0.0], [-5.77, 2.72, 0.0], [-1.923, 2.72, 0.0], [-13.462, 2.72, 0.0], [-9.616, 2.72, 0.0], [-5.77, 1.36, 1.923], [-1.923, 1.36, 1.923], [-13.462, 1.36, 1.923], [-9.616, 1.36, 1.923], [-3.846, 0.0, 1.923], [0.0, 0.0, 1.923], [-11.539, 0.0, 1.923], [-7.693, 0.0, 1.923], [-3.846, 4.08, 3.846], [0.0, 4.08, 3.846], [-11.539, 4.08, 3.846], [-7.693, 4.08, 3.846], [-1.923, 2.72, 3.846], [-13.462, 2.72, 3.846], [-9.616, 2.72, 3.846], [-5.77, 2.72, 3.846], [-1.909, 1.348, 5.78], [-13.506, 1.366, 5.838], [-9.606, 1.285, 5.648], [-5.758, 1.401, 5.782], [0.009, -0.06, 5.844], [-11.599, 0.011, 5.728], [-7.656, 0.004, 5.784], [-3.847, 0.028, 5.784], [-9.591, 2.782, 7.38], [-11.584, 3.948, 7.514], [-5.762, 2.827, 7.668], [-1.972, 2.762, 7.67], [-15.37, 3.97, 7.808], [-3.852, 4.176, 7.761], [-7.702, 4.131, 7.752], [-13.45, 2.548, 7.924], [-9.676, 1.424, 9.18], [-11.286, 5.187, 9.413], [-1.946, 1.438, 9.567], [-5.799, 1.513, 9.576], [-7.736, 0.25, 9.606], [-0.134, 5.363, 9.713], [-3.899, 0.129, 9.715], [-13.334, 0.869, 9.813], [-10.713, 4.202, 10.612], [-9.923, 2.81, 10.96], [-6.005, 2.328, 11.009], [-3.98, 4.82, 11.22], [-7.773, 0.086, 11.255], [-15.066, 2.511, 11.469], [-13.079, 1.067, 11.602], [-1.287, 2.265, 11.643], [-8.578, 3.246, 11.73], [-12.843, 3.735, 11.934], [-0.701, 4.957, 11.99], [-10.601, 1.765, 12.004], [-13.743, 2.458, 12.486], [-1.63, 3.658, 12.509], [-8.057, 4.565, 12.55], [-1.486, 0.889, 12.596], [-5.787, 2.243, 12.62], [-4.196, 1.587, 12.634], [-4.348, 5.294, 12.744], [-12.975, 5.15, 12.757], [-14.701, 5.03, 12.866], [-10.319, 1.617, 13.605], [-6.204, 4.121, 13.828], [-8.998, 5.327, 14.503], [-6.49, 1.261, 14.581], [-11.964, 0.402, 14.664], [-14.118, 2.227, 14.694], [-11.538, 3.186, 14.751], [-8.698, 2.721, 14.746], [-3.801, 4.861, 14.823], [-3.945, 2.102, 14.819], [-1.465, 3.53, 14.853], [-1.427, 0.873, 14.862], [-14.501, 4.899, 14.936], [-9.111, 4.975, 16.785], [-9.097, 2.237, 16.829], [-11.692, 0.808, 16.801], [-14.266, 4.894, 16.88], [-11.688, 3.558, 16.866], [-14.243, 2.184, 16.85], [-1.421, 0.835, 16.857], [-3.969, 4.907, 16.899], [-1.426, 3.542, 16.862], [-3.984, 2.21, 16.828], [-6.553, 0.872, 16.797], [-6.547, 3.587, 16.833], [-8.213, 3.598, 17.76], [-8.223, 0.869, 17.755], [-10.782, 4.925, 17.767], [-13.345, 3.536, 17.814], [-10.783, 2.199, 17.766], [-13.345, 0.828, 17.8], [-0.537, 4.907, 17.829], [-3.107, 3.556, 17.824], [-0.521, 2.188, 17.814], [-3.108, 0.84, 17.816], [-5.678, 4.937, 17.773], [-5.687, 2.225, 17.767], [-7.328, 2.229, 18.73], [-7.333, 4.955, 18.724], [-9.899, 3.569, 18.723], [-12.454, 2.179, 18.748], [-9.887, 0.848, 18.721], [-12.453, 4.909, 18.751], [-15.036, 3.546, 18.783], [-2.2, 2.193, 18.774], [-15.026, 0.829, 18.776], [-2.215, 4.92, 18.78], [-4.778, 3.571, 18.753], [-4.768, 0.862, 18.751], [-9.894, 0.853, 20.716], [-9.904, 3.567, 20.715], [-12.478, 2.195, 20.75], [-15.028, 0.831, 20.778], [-12.463, 4.915, 20.747], [-15.05, 3.55, 20.785], [-2.211, 2.196, 20.775], [-4.768, 0.85, 20.746], [-2.219, 4.915, 20.78], [-4.781, 3.569, 20.75], [-7.333, 2.218, 20.727], [-7.323, 4.939, 20.72], [-9.903, 0.864, 22.714], [-9.901, 3.565, 22.712], [-12.493, 2.213, 22.753], [-15.031, 0.836, 22.778], [-12.476, 4.923, 22.744], [-15.049, 3.556, 22.79], [-2.216, 2.204, 22.768], [-4.775, 0.842, 22.753], [-2.219, 4.909, 22.776], [-4.78, 3.567, 22.755], [-7.336, 2.207, 22.737], [-7.319, 4.931, 22.725], [-9.006, 4.929, 23.655], [-9.008, 2.219, 23.689], [-11.586, 0.849, 23.681], [-14.161, 4.92, 23.741], [-11.579, 3.57, 23.686], [-14.157, 2.194, 23.743], [-1.316, 0.832, 23.734], [-3.88, 4.924, 23.721], [-1.304, 3.558, 23.756], [-3.879, 2.202, 23.706], [-6.451, 0.844, 23.706], [-6.458, 3.568, 23.702], [-8.121, 3.594, 24.634], [-8.134, 0.834, 24.657], [-10.652, 4.933, 24.561], [-13.245, 3.557, 24.712], [-10.678, 2.221, 24.642], [-13.252, 0.838, 24.662], [-0.434, 4.923, 24.694], [-2.996, 3.548, 24.698], [-0.446, 2.179, 24.693], [-3.009, 0.859, 24.635], [-5.573, 4.922, 24.681], [-5.566, 2.203, 24.671]]}, "structure_relaxed_in_r2scan": {"lattice_angstrom": [[0.0, 5.44, 0.0], [-15.386, 0.0, 0.0], [-0.576, -1.404, 41.394]], "species": ["Pt", "Pt", "Pt", "Pt", "Pt", "Pt", "Pt", "Pt", "Pt", "Pt", "Pt", "Pt", "Si", "Si", "O", "O", "O", "Si", "Si", "O", "Si", "O", "O", "O", "Si", "O", "Si", "Si", "O", "O", "O", "O", "O", "Si", "Si", "Si", "Si", "Si", "Si", "Si", "Si", "O", "Si", "Si", "Si", "Si", "Si", "Si", "Si", "Si", "Si", "Si", "Si", "Si", "Si", "Si", "Si", "Si", "Si", "Si", "Si", "Si", "Si", "Si", "Si", "Si", "Si", "Si", "Si", "Si", "Si", "Si", "Si", "Si", "Si", "Si", "Si", "Si", "Si", "Si", "Si", "Si", "Si", "Si", "Si", "Si", "Si", "Si", "Si", "Si", "Si", "Si", "Si", "Si", "Si", "Si", "Si", "Si", "Si", "Si", "Si", "Si", "Si", "Si", "Si", "Si", "Si", "Si", "Si", "Si", "Si", "Si", "Si", "Si", "Si", "Si", "Si", "Si", "Si", "Si", "Si", "Si", "O", "Si", "O", "O", "O", "O", "O", "Si", "O", "O", "Si", "O", "Si", "O", "Si", "O", "Si", "O", "Si", "Si", "O", "Si", "Pt", "Pt", "Pt", "Pt", "Pt", "Pt", "Pt", "Pt", "Pt", "Pt", "Pt", "Pt", "O", "O", "O", "O", "O", "O", "O", "O", "O", "O", "O", "O", "Co", "Co", "Co", "Co", "Co", "Co", "Co", "Co", "Co", "Co", "Co", "Co", "O", "O", "O", "O", "O", "O", "O", "O", "O", "O", "O", "O", "Pt", "Pt", "Pt", "Pt", "Pt", "Pt", "Pt", "Pt", "Pt", "Pt", "Pt", "Pt", "O", "O", "O", "O", "O", "O", "O", "O", "O", "O", "O", "O", "Co", "Co", "Co", "Co", "Co", "Co", "Co", "Co", "Co", "Co", "Co", "Co", "O", "O", "O", "O", "O", "O", "O", "O", "O", "O", "O", "O"], "cartesian_positions_angstrom": [[-2.556, 4.979, -14.708], [-5.062, 0.885, -14.725], [-4.96, 3.6, -14.716], [-10.005, 3.772, -14.745], [-7.482, 2.268, -14.716], [-10.102, 1.136, -14.777], [-12.42, 5.029, -14.68], [-12.884, 2.263, -14.609], [-2.478, 2.242, -14.637], [-7.61, 4.956, -14.563], [-15.384, 3.552, -14.451], [-15.389, 0.808, -14.139], [-1.791, 1.382, -12.734], [-10.583, 1.32, -12.685], [-2.706, 5.289, -12.589], [-7.206, 2.562, -12.555], [-5.093, 0.886, -12.536], [-7.906, 4.171, -12.464], [-15.044, 4.599, -12.508], [-11.561, 5.374, -12.476], [-13.261, 2.525, -12.455], [-4.788, 3.581, -12.4], [-9.41, 3.932, -11.831], [-11.544, 2.608, -11.896], [-4.17, 5.042, -11.882], [-13.63, 4.014, -11.858], [-5.732, 2.287, -11.852], [-10.98, 4.154, -11.506], [-9.48, 1.215, -11.494], [-13.767, 1.54, -11.247], [-1.814, 1.953, -11.19], [-0.474, 4.701, -11.074], [-7.084, 4.584, -11.055], [-9.53, 0.935, -9.889], [-13.495, 1.052, -9.695], [-1.932, 1.328, -9.644], [-7.462, 5.38, -9.64], [-3.928, 0.096, -9.605], [-5.764, 1.553, -9.588], [-0.124, 5.316, -9.572], [-11.513, 5.199, -9.51], [-9.518, 2.37, -9.131], [-13.462, 2.579, -7.794], [-1.962, 2.711, -7.745], [-3.844, 4.117, -7.715], [-5.754, 2.786, -7.622], [-15.384, 3.953, -7.699], [-7.6, 4.179, -7.61], [-9.565, 2.915, -7.572], [-11.604, 4.019, -7.542], [-13.495, 1.345, -5.781], [-9.606, 1.368, -5.79], [-5.723, 1.376, -5.749], [-1.921, 1.353, -5.8], [-11.565, 0.03, -5.726], [-7.655, 0.071, -5.716], [-3.827, 0.001, -5.769], [-0.006, -0.044, -5.806], [-11.539, 4.08, -3.846], [-7.693, 4.08, -3.846], [-3.846, 4.08, -3.846], [0.0, 4.08, -3.846], [-9.616, 2.72, -3.846], [-5.77, 2.72, -3.846], [-1.923, 2.72, -3.846], [-13.462, 2.72, -3.846], [-9.616, 1.36, -1.923], [-5.77, 1.36, -1.923], [-1.923, 1.36, -1.923], [-13.462, 1.36, -1.923], [-7.693, 0.0, -1.923], [-3.846, 0.0, -1.923], [0.0, 0.0, -1.923], [-11.539, 0.0, -1.923], [-7.693, 4.08, 0.0], [-3.846, 4.08, 0.0], [0.0, 4.08, 0.0], [-11.539, 4.08, 0.0], [-5.77, 2.72, 0.0], [-1.923, 2.72, 0.0], [-13.462, 2.72, 0.0], [-9.616, 2.72, 0.0], [-5.77, 1.36, 1.923], [-1.923, 1.36, 1.923], [-13.462, 1.36, 1.923], [-9.616, 1.36, 1.923], [-3.846, 0.0, 1.923], [0.0, 0.0, 1.923], [-11.539, 0.0, 1.923], [-7.693, 0.0, 1.923], [-3.846, 4.08, 3.846], [0.0, 4.08, 3.846], [-11.539, 4.08, 3.846], [-7.693, 4.08, 3.846], [-1.923, 2.72, 3.846], [-13.462, 2.72, 3.846], [-9.616, 2.72, 3.846], [-5.77, 2.72, 3.846], [-1.91, 1.352, 5.785], [-13.509, 1.362, 5.83], [-9.595, 1.278, 5.641], [-5.755, 1.402, 5.788], [0.01, -0.058, 5.841], [-11.598, 0.016, 5.721], [-7.646, -0.002, 5.797], [-3.844, 0.027, 5.788], [-9.578, 2.791, 7.355], [-11.588, 3.945, 7.496], [-5.75, 2.812, 7.689], [-1.964, 2.767, 7.679], [-15.361, 3.98, 7.81], [-3.847, 4.182, 7.771], [-7.689, 4.131, 7.779], [-13.448, 2.542, 7.914], [-9.675, 1.407, 9.133], [-11.301, 5.201, 9.381], [-1.956, 1.454, 9.594], [-5.801, 1.483, 9.596], [-7.748, 0.238, 9.633], [-0.147, 5.368, 9.726], [-3.893, 0.127, 9.725], [-13.342, 0.859, 9.813], [-10.72, 4.212, 10.559], [-9.902, 2.826, 10.882], [-5.985, 2.312, 11.007], [-3.914, 4.783, 11.2], [-7.796, 0.14, 11.275], [-15.012, 2.467, 11.458], [-13.035, 1.036, 11.591], [-1.228, 2.241, 11.667], [-8.541, 3.302, 11.571], [-12.842, 3.714, 11.852], [-0.642, 4.945, 12.029], [-10.558, 1.772, 11.919], [-13.679, 2.43, 12.494], [-1.551, 3.632, 12.549], [-8.09, 4.553, 12.553], [-1.433, 0.87, 12.627], [-5.83, 2.183, 12.641], [-4.226, 1.528, 12.64], [-4.332, 5.235, 12.733], [-12.893, 5.096, 12.738], [-14.631, 5.002, 12.878], [-10.296, 1.696, 13.529], [-6.178, 4.11, 13.751], [-9.036, 5.391, 14.481], [-6.504, 1.2, 14.615], [-11.91, 0.376, 14.622], [-14.134, 2.213, 14.695], [-11.558, 3.154, 14.71], [-8.632, 2.792, 14.622], [-3.777, 4.844, 14.813], [-3.96, 2.077, 14.819], [-1.445, 3.526, 14.855], [-1.406, 0.871, 14.865], [-14.465, 4.907, 14.934], [-9.112, 4.985, 16.779], [-9.099, 2.246, 16.823], [-11.686, 0.825, 16.792], [-14.261, 4.909, 16.878], [-11.7, 3.586, 16.869], [-14.242, 2.203, 16.845], [-1.422, 0.846, 16.84], [-3.98, 4.917, 16.893], [-1.428, 3.553, 16.841], [-3.988, 2.218, 16.811], [-6.565, 0.881, 16.8], [-6.554, 3.596, 16.822], [-8.223, 3.604, 17.76], [-8.233, 0.878, 17.761], [-10.783, 4.943, 17.772], [-13.337, 3.554, 17.824], [-10.776, 2.222, 17.765], [-13.338, 0.848, 17.798], [-0.535, 4.92, 17.825], [-3.116, 3.569, 17.82], [-0.52, 2.2, 17.812], [-3.116, 0.848, 17.812], [-5.69, 4.941, 17.779], [-5.7, 2.236, 17.77], [-7.339, 2.241, 18.742], [-7.34, 4.959, 18.738], [-9.899, 3.584, 18.727], [-12.453, 2.196, 18.757], [-9.888, 0.867, 18.724], [-12.455, 4.931, 18.759], [-15.05, 3.558, 18.79], [-2.204, 2.203, 18.77], [-15.032, 0.842, 18.782], [-2.219, 4.929, 18.781], [-4.787, 3.578, 18.763], [-4.777, 0.871, 18.757], [-9.899, 0.868, 20.715], [-9.907, 3.58, 20.713], [-12.488, 2.208, 20.75], [-15.044, 0.841, 20.78], [-12.486, 4.929, 20.747], [-15.068, 3.562, 20.788], [-2.22, 2.205, 20.771], [-4.78, 0.859, 20.75], [-2.23, 4.923, 20.779], [-4.789, 3.578, 20.758], [-7.332, 2.229, 20.735], [-7.331, 4.949, 20.731], [-9.913, 0.868, 22.708], [-9.91, 3.575, 22.702], [-12.518, 2.221, 22.746], [-15.051, 0.841, 22.778], [-12.516, 4.928, 22.738], [-15.068, 3.564, 22.794], [-2.223, 2.211, 22.767], [-4.794, 0.85, 22.755], [-2.233, 4.914, 22.776], [-4.802, 3.576, 22.764], [-7.342, 2.216, 22.744], [-7.334, 4.942, 22.737], [-9.028, 4.936, 23.665], [-9.034, 2.227, 23.685], [-11.606, 0.854, 23.664], [-14.178, 4.929, 23.753], [-11.597, 3.578, 23.672], [-14.176, 2.198, 23.748], [-1.332, 0.839, 23.741], [-3.898, 4.934, 23.725], [-1.319, 3.564, 23.768], [-3.894, 2.208, 23.71], [-6.47, 0.856, 23.719], [-6.482, 3.579, 23.717], [-8.15, 3.598, 24.662], [-8.151, 0.85, 24.686], [-10.678, 4.939, 24.563], [-13.257, 3.565, 24.725], [-10.708, 2.224, 24.59], [-13.264, 0.847, 24.665], [-0.452, 4.928, 24.745], [-3.016, 3.556, 24.709], [-0.464, 2.182, 24.715], [-3.026, 0.867, 24.643], [-5.59, 4.932, 24.7], [-5.582, 2.214, 24.695]]}}, {"contact_face": "(0001)", "contact_strains_percent": [-1.6, -3.6], "area_angstrom2": 104.6, "formula": "Co32O99Pt48Si131", "electron_barrier_eV": 0.16, "hole_barrier_eV": 0.96, "interface_energy_J_per_m2": -5.51, "rough_electron_barriers_at_the_semiconductors_upper_and_lower_faces_from_the_field_in_its_middle_eV": [0.31, 0.01], "k_mesh": [6, 2, 1], "largest_force_eV_per_angstrom": 0.232, "relaxation_settled": true, "thickest_mixed_layer_angstrom": 3.2, "contact_atoms": 179, "contact_atoms_over_3.6_angstrom_from_the_semiconductors": 111, "structure_from_the_learned_potential": {"lattice_angstrom": [[0.0, 5.44, 0.0], [-19.232, 0.0, 0.0], [-8.796, 0.92, 41.632]], "species": ["Pt", "Pt", "Pt", "Pt", "Pt", "Pt", "Pt", "Pt", "Pt", "Pt", "Pt", "Pt", "Pt", "Pt", "Pt", "Pt", "Si", "Si", "O", "Si", "Si", "O", "O", "O", "O", "Si", "Si", "Si", "Si", "Si", "Si", "O", "O", "O", "O", "O", "O", "O", "O", "O", "O", "O", "O", "Si", "O", "Si", "Si", "Si", "Si", "Si", "Si", "Si", "Si", "Si", "Si", "Si", "Si", "Si", "Si", "Si", "Si", "Si", "Si", "Si", "Si", "Si", "Si", "Si", "Si", "Si", "Si", "Si", "Si", "Si", "Si", "Si", "Si", "Si", "Si", "Si", "Si", "Si", "Si", "Si", "Si", "Si", "Si", "Si", "Si", "Si", "Si", "Si", "Si", "Si", "Si", "Si", "Si", "Si", "Si", "Si", "Si", "Si", "Si", "Si", "Si", "Si", "Si", "Si", "Si", "Si", "Si", "Si", "Si", "Si", "Si", "Si", "Si", "Si", "Si", "Si", "Si", "Si", "Si", "Si", "Si", "Si", "Si", "Si", "Si", "Si", "Si", "Si", "Si", "Si", "Si", "Si", "Si", "Si", "Si", "Si", "Si", "Si", "Si", "Si", "Si", "Si", "Si", "Si", "Si", "Si", "Si", "Si", "Si", "Si", "O", "O", "O", "O", "Si", "O", "O", "O", "O", "O", "O", "Si", "O", "O", "Si", "Si", "O", "Si", "Si", "Si", "Si", "O", "O", "Si", "O", "O", "Si", "Si", "Pt", "Pt", "Pt", "Pt", "Pt", "Pt", "Pt", "Pt", "Pt", "Pt", "Pt", "Pt", "Pt", "Pt", "Pt", "Pt", "O", "O", "O", "O", "O", "O", "O", "O", "O", "O", "O", "O", "O", "O", "O", "O", "Co", "Co", "Co", "Co", "Co", "Co", "Co", "Co", "Co", "Co", "Co", "Co", "Co", "Co", "Co", "Co", "O", "O", "O", "O", "O", "O", "O", "O", "O", "O", "O", "O", "O", "O", "O", "O", "Pt", "Pt", "Pt", "Pt", "Pt", "Pt", "Pt", "Pt", "Pt", "Pt", "Pt", "Pt", "Pt", "Pt", "Pt", "Pt", "O", "O", "O", "O", "O", "O", "O", "O", "O", "O", "O", "O", "O", "O", "O", "O", "Co", "Co", "Co", "Co", "Co", "Co", "Co", "Co", "Co", "Co", "Co", "Co", "Co", "Co", "Co", "Co", "O", "O", "O", "O", "O", "O", "O", "O", "O", "O", "O", "O", "O", "O", "O", "O"], "cartesian_positions_angstrom": [[-3.561, 1.994, -14.689], [-1.232, 0.558, -14.649], [-1.255, 3.258, -14.643], [-13.236, 4.559, -14.585], [-3.636, 4.694, -14.596], [-18.109, 1.889, -14.484], [-10.719, 3.353, -14.484], [-13.202, 1.875, -14.448], [-5.964, 0.656, -14.419], [-15.729, 3.294, -14.368], [-8.255, 4.668, -14.372], [-18.188, 4.611, -14.342], [-15.655, 0.568, -14.285], [-8.406, 1.957, -14.277], [-10.798, 0.545, -14.258], [-5.922, 3.323, -14.187], [-16.755, 1.974, -12.761], [-10.093, 2.0, -12.632], [-3.374, 1.968, -12.614], [-15.192, 4.624, -12.566], [-4.654, 0.794, -12.602], [-3.757, 4.885, -12.529], [-1.123, 0.505, -12.52], [-1.199, 3.203, -12.471], [-13.573, 4.221, -12.477], [-0.13, 4.532, -12.429], [-10.965, 4.524, -12.344], [-13.109, 2.563, -12.344], [-8.059, 4.416, -12.15], [-1.902, 1.828, -11.857], [-5.663, 3.237, -11.82], [-11.557, 2.878, -11.801], [-9.563, 4.3, -11.528], [-7.245, 3.148, -11.453], [-11.796, 5.372, -11.206], [-16.867, 2.128, -11.176], [-5.272, 1.638, -11.192], [-7.378, 0.113, -11.2], [-9.517, 1.687, -11.172], [-15.649, 4.706, -11.025], [-13.898, 2.077, -11.018], [-18.946, 4.443, -10.858], [-4.893, 4.002, -10.563], [-2.233, 1.02, -9.688], [-18.619, 1.185, -9.505], [-17.056, 1.622, -9.608], [-11.635, 0.214, -9.584], [-15.448, 5.42, -9.522], [-0.263, 5.258, -9.542], [-9.629, 1.376, -9.568], [-7.626, 0.246, -9.566], [-13.614, 1.405, -9.52], [-4.156, 5.045, -9.493], [-5.637, 1.334, -9.45], [-1.955, 2.508, -7.768], [-7.642, 4.111, -7.772], [-11.574, 4.125, -7.759], [-9.612, 2.845, -7.746], [-13.501, 2.792, -7.643], [-15.367, 4.173, -7.566], [-17.217, 2.835, -7.635], [-0.047, 3.933, -7.661], [-5.735, 2.749, -7.615], [-3.781, 3.954, -7.523], [-13.436, 1.392, -5.755], [-9.61, 1.41, -5.825], [-5.783, 1.326, -5.754], [-1.909, 1.316, -5.754], [-17.329, 1.361, -5.788], [-11.528, 0.016, -5.796], [-7.71, -0.009, -5.8], [-3.832, 0.0, -5.727], [-0.012, -0.051, -5.789], [-15.371, 0.086, -5.697], [-11.539, 4.08, -3.846], [-7.693, 4.08, -3.846], [-3.846, 4.08, -3.846], [0.0, 4.08, -3.846], [-15.386, 4.08, -3.846], [-9.616, 2.72, -3.846], [-5.77, 2.72, -3.846], [-1.923, 2.72, -3.846], [-17.309, 2.72, -3.846], [-13.462, 2.72, -3.846], [-9.616, 1.36, -1.923], [-5.77, 1.36, -1.923], [-1.923, 1.36, -1.923], [-17.309, 1.36, -1.923], [-13.462, 1.36, -1.923], [-7.693, 0.0, -1.923], [-3.846, 0.0, -1.923], [-19.232, 0.0, -1.923], [-15.386, 0.0, -1.923], [-11.539, 0.0, -1.923], [-7.693, 4.08, 0.0], [-3.846, 4.08, 0.0], [0.0, 4.08, 0.0], [-15.386, 4.08, 0.0], [-11.539, 4.08, 0.0], [-5.77, 2.72, 0.0], [-1.923, 2.72, 0.0], [-17.309, 2.72, 0.0], [-13.462, 2.72, 0.0], [-9.616, 2.72, 0.0], [-5.77, 1.36, 1.923], [-1.923, 1.36, 1.923], [-17.309, 1.36, 1.923], [-13.462, 1.36, 1.923], [-9.616, 1.36, 1.923], [-3.846, 0.0, 1.923], [-19.232, 0.0, 1.923], [-15.386, 0.0, 1.923], [-11.539, 0.0, 1.923], [-7.693, 0.0, 1.923], [-3.846, 4.08, 3.846], [0.0, 4.08, 3.846], [-15.386, 4.08, 3.846], [-11.539, 4.08, 3.846], [-7.693, 4.08, 3.846], [-1.923, 2.72, 3.846], [-17.309, 2.72, 3.846], [-13.462, 2.72, 3.846], [-9.616, 2.72, 3.846], [-5.77, 2.72, 3.846], [-1.915, 1.304, 5.721], [-17.286, 1.417, 5.82], [-13.463, 1.468, 5.807], [-9.622, 1.307, 5.68], [-5.801, 1.298, 5.817], [0.043, -0.001, 5.813], [-15.378, 0.055, 5.844], [-11.565, 0.058, 5.679], [-7.731, -0.108, 5.822], [-3.866, -0.038, 5.78], [-7.841, 3.763, 7.664], [-13.42, 3.034, 7.632], [-1.896, 2.717, 7.562], [-3.878, 3.966, 7.675], [-11.392, 4.28, 7.643], [-19.207, 4.069, 7.764], [-17.253, 2.776, 7.786], [-9.863, 2.494, 7.653], [-5.813, 2.579, 7.82], [-15.388, 4.243, 7.896], [-7.696, -0.304, 9.439], [-3.768, 0.055, 9.382], [-10.956, 0.78, 9.022], [-13.206, 1.585, 9.384], [-1.845, 1.379, 9.439], [-5.843, 1.02, 9.654], [-19.196, 0.02, 9.686], [-17.292, 1.415, 9.713], [-15.166, 0.276, 9.855], [-9.295, 0.781, 10.682], [-1.736, 2.479, 10.685], [-8.423, 2.181, 10.98], [-6.023, 1.354, 11.364], [-0.101, 4.971, 11.265], [-12.694, 2.227, 11.495], [-9.819, 5.68, 12.113], [-11.154, 2.756, 11.703], [-14.942, 5.335, 11.621], [-16.845, 3.921, 11.634], [-6.265, 3.776, 11.891], [-12.607, 0.64, 11.99], [-17.515, 2.446, 11.816], [-4.175, 5.113, 11.986], [-3.913, 2.444, 12.082], [-7.304, 2.509, 12.137], [-2.205, 2.444, 12.219], [-13.549, 3.338, 12.392], [-4.824, 1.036, 12.67], [-4.854, 3.808, 12.766], [-13.572, 4.994, 12.725], [-16.296, 5.04, 12.72], [-18.82, 2.878, 12.765], [-16.752, 1.257, 12.721], [-0.274, 4.511, 12.811], [-1.865, 3.909, 12.901], [-1.799, 1.153, 13.02], [-9.885, 5.343, 13.707], [-10.708, 2.743, 13.283], [-8.657, 3.29, 13.976], [-6.556, 1.708, 14.182], [-11.515, 4.181, 14.865], [-13.925, 0.062, 14.867], [-18.83, 5.37, 14.82], [-4.535, 3.251, 14.931], [-4.353, 0.496, 14.914], [-16.318, 4.258, 14.826], [-11.454, 1.437, 14.94], [-8.768, 0.968, 15.31], [-13.927, 2.789, 14.978], [-16.398, 1.497, 14.965], [-6.754, 4.723, 15.154], [-18.755, 2.713, 14.989], [-1.894, 1.385, 15.041], [-2.024, 4.096, 15.065], [-18.785, 2.801, 16.995], [-18.781, 0.106, 17.004], [-16.37, 1.469, 16.989], [-13.972, 2.813, 17.021], [-16.382, 4.168, 16.997], [-13.973, 0.115, 17.03], [-11.575, 1.452, 17.11], [-9.163, 2.82, 17.133], [-11.582, 4.193, 17.079], [-9.164, 0.142, 17.163], [-6.789, 1.501, 17.154], [-4.391, 2.87, 17.082], [-6.787, 4.222, 17.142], [-4.37, 0.159, 17.101], [-1.972, 1.473, 17.041], [-1.996, 4.195, 17.044], [-0.364, 4.188, 18.0], [-0.362, 1.455, 18.013], [-17.19, 2.823, 17.992], [-14.8, 4.188, 18.004], [-17.195, 0.096, 17.987], [-14.791, 1.461, 18.008], [-12.396, 2.828, 18.044], [-9.998, 4.187, 18.074], [-12.4, 0.104, 18.06], [-9.998, 1.487, 18.122], [-7.595, 2.848, 18.113], [-5.174, 4.222, 18.096], [-7.576, 0.14, 18.148], [-5.185, 1.506, 18.093], [-2.786, 2.839, 18.052], [-2.781, 0.126, 18.059], [-1.157, 0.101, 19.021], [-1.167, 2.826, 19.016], [-18.004, 4.181, 18.989], [-15.608, 0.105, 19.001], [-18.0, 1.46, 18.996], [-15.617, 2.827, 19.0], [-13.23, 4.185, 19.033], [-10.828, 0.108, 19.08], [-13.227, 1.471, 19.037], [-10.832, 2.849, 19.07], [-8.42, 4.208, 19.106], [-5.972, 0.142, 19.114], [-8.402, 1.499, 19.122], [-5.98, 2.867, 19.103], [-3.569, 4.203, 19.069], [-3.562, 1.488, 19.07], [-18.011, 1.465, 21.01], [-18.01, 4.186, 21.011], [-15.612, 0.11, 21.015], [-13.224, 1.475, 21.037], [-15.62, 2.833, 21.013], [-13.225, 4.196, 21.033], [-10.814, 0.119, 21.06], [-8.394, 1.486, 21.094], [-10.823, 2.843, 21.053], [-8.403, 4.206, 21.084], [-5.975, 0.128, 21.105], [-3.574, 1.476, 21.076], [-5.984, 2.849, 21.096], [-3.58, 4.196, 21.077], [-1.171, 0.103, 21.034], [-1.179, 2.825, 21.03], [-18.017, 1.47, 23.011], [-18.01, 4.195, 23.014], [-15.614, 0.119, 23.018], [-13.226, 1.484, 23.038], [-15.623, 2.845, 23.016], [-13.223, 4.21, 23.036], [-10.797, 0.13, 23.055], [-8.383, 1.478, 23.079], [-10.82, 2.844, 23.04], [-8.385, 4.21, 23.075], [-5.969, 0.12, 23.106], [-3.583, 1.47, 23.083], [-5.983, 2.839, 23.095], [-3.588, 4.194, 23.082], [-1.18, 0.105, 23.037], [-1.186, 2.824, 23.034], [-18.81, 2.828, 24.029], [-18.815, 0.116, 24.031], [-16.437, 1.481, 24.017], [-14.062, 2.851, 24.033], [-16.429, 4.204, 24.037], [-14.053, 0.124, 24.046], [-11.637, 1.483, 24.024], [-9.212, 2.844, 24.028], [-11.634, 4.212, 24.018], [-9.193, 0.126, 24.058], [-6.794, 1.48, 24.089], [-4.39, 2.83, 24.088], [-6.797, 4.2, 24.085], [-4.391, 0.116, 24.1], [-1.97, 1.471, 24.052], [-1.978, 4.18, 24.045], [-0.376, 4.186, 24.989], [-0.379, 1.473, 25.041], [-17.214, 2.838, 24.992], [-14.853, 4.209, 25.052], [-17.225, 0.13, 25.025], [-14.875, 1.49, 25.013], [-12.459, 2.86, 24.987], [-10.038, 4.206, 25.014], [-12.443, 0.122, 25.025], [-10.038, 1.488, 25.012], [-7.653, 2.839, 25.009], [-5.208, 4.188, 25.09], [-7.6, 0.121, 25.08], [-5.203, 1.484, 25.101], [-2.778, 2.811, 25.04], [-2.763, 0.115, 25.06]]}, "structure_relaxed_in_r2scan": {"lattice_angstrom": [[0.0, 5.44, 0.0], [-19.232, 0.0, 0.0], [-8.825, 0.872, 41.622]], "species": ["Pt", "Pt", "Pt", "Pt", "Pt", "Pt", "Pt", "Pt", "Pt", "Pt", "Pt", "Pt", "Pt", "Pt", "Pt", "Pt", "Si", "Si", "O", "Si", "Si", "O", "O", "O", "O", "Si", "Si", "Si", "Si", "Si", "Si", "O", "O", "O", "O", "O", "O", "O", "O", "O", "O", "O", "O", "Si", "O", "Si", "Si", "Si", "Si", "Si", "Si", "Si", "Si", "Si", "Si", "Si", "Si", "Si", "Si", "Si", "Si", "Si", "Si", "Si", "Si", "Si", "Si", "Si", "Si", "Si", "Si", "Si", "Si", "Si", "Si", "Si", "Si", "Si", "Si", "Si", "Si", "Si", "Si", "Si", "Si", "Si", "Si", "Si", "Si", "Si", "Si", "Si", "Si", "Si", "Si", "Si", "Si", "Si", "Si", "Si", "Si", "Si", "Si", "Si", "Si", "Si", "Si", "Si", "Si", "Si", "Si", "Si", "Si", "Si", "Si", "Si", "Si", "Si", "Si", "Si", "Si", "Si", "Si", "Si", "Si", "Si", "Si", "Si", "Si", "Si", "Si", "Si", "Si", "Si", "Si", "Si", "Si", "Si", "Si", "Si", "Si", "Si", "Si", "Si", "Si", "Si", "Si", "Si", "Si", "Si", "Si", "Si", "Si", "Si", "O", "O", "O", "O", "Si", "O", "O", "O", "O", "O", "O", "Si", "O", "O", "Si", "Si", "O", "Si", "Si", "Si", "Si", "O", "O", "Si", "O", "O", "Si", "Si", "Pt", "Pt", "Pt", "Pt", "Pt", "Pt", "Pt", "Pt", "Pt", "Pt", "Pt", "Pt", "Pt", "Pt", "Pt", "Pt", "O", "O", "O", "O", "O", "O", "O", "O", "O", "O", "O", "O", "O", "O", "O", "O", "Co", "Co", "Co", "Co", "Co", "Co", "Co", "Co", "Co", "Co", "Co", "Co", "Co", "Co", "Co", "Co", "O", "O", "O", "O", "O", "O", "O", "O", "O", "O", "O", "O", "O", "O", "O", "O", "Pt", "Pt", "Pt", "Pt", "Pt", "Pt", "Pt", "Pt", "Pt", "Pt", "Pt", "Pt", "Pt", "Pt", "Pt", "Pt", "O", "O", "O", "O", "O", "O", "O", "O", "O", "O", "O", "O", "O", "O", "O", "O", "Co", "Co", "Co", "Co", "Co", "Co", "Co", "Co", "Co", "Co", "Co", "Co", "Co", "Co", "Co", "Co", "O", "O", "O", "O", "O", "O", "O", "O", "O", "O", "O", "O", "O", "O", "O", "O"], "cartesian_positions_angstrom": [[-3.545, 1.998, -14.664], [-1.21, 0.568, -14.634], [-1.235, 3.26, -14.626], [-13.24, 4.573, -14.557], [-3.624, 4.706, -14.579], [-18.076, 1.893, -14.467], [-10.722, 3.38, -14.434], [-13.2, 1.896, -14.44], [-5.949, 0.654, -14.38], [-15.715, 3.291, -14.371], [-8.256, 4.68, -14.335], [-18.172, 4.613, -14.342], [-15.647, 0.57, -14.292], [-8.436, 1.971, -14.235], [-10.793, 0.578, -14.262], [-5.912, 3.319, -14.194], [-16.735, 1.977, -12.742], [-10.094, 2.021, -12.582], [-3.369, 1.956, -12.6], [-15.221, 4.62, -12.566], [-4.657, 0.773, -12.58], [-3.722, 4.891, -12.509], [-1.108, 0.496, -12.518], [-1.184, 3.196, -12.454], [-13.598, 4.212, -12.46], [-0.106, 4.527, -12.427], [-10.952, 4.53, -12.337], [-13.113, 2.558, -12.323], [-8.065, 4.432, -12.117], [-1.895, 1.813, -11.86], [-5.678, 3.217, -11.83], [-11.568, 2.871, -11.772], [-9.565, 4.303, -11.488], [-7.242, 3.173, -11.402], [-11.805, 5.344, -11.183], [-16.827, 2.147, -11.14], [-5.271, 1.628, -11.166], [-7.396, 0.13, -11.154], [-9.535, 1.702, -11.109], [-15.666, 4.69, -11.013], [-13.903, 2.086, -10.987], [-18.929, 4.445, -10.852], [-4.88, 3.985, -10.565], [-2.254, 1.003, -9.681], [-18.648, 1.219, -9.552], [-17.069, 1.614, -9.598], [-11.661, 0.195, -9.566], [-15.481, 5.407, -9.521], [-0.262, 5.27, -9.548], [-9.666, 1.354, -9.521], [-7.656, 0.258, -9.527], [-13.643, 1.378, -9.506], [-4.177, 5.033, -9.493], [-5.653, 1.311, -9.421], [-1.958, 2.508, -7.76], [-7.659, 4.11, -7.767], [-11.583, 4.122, -7.75], [-9.627, 2.829, -7.726], [-13.496, 2.769, -7.641], [-15.354, 4.16, -7.569], [-17.214, 2.83, -7.622], [-0.043, 3.937, -7.67], [-5.744, 2.751, -7.612], [-3.781, 3.952, -7.518], [-13.438, 1.385, -5.751], [-9.619, 1.398, -5.817], [-5.795, 1.321, -5.756], [-1.913, 1.314, -5.75], [-17.328, 1.352, -5.786], [-11.536, 0.013, -5.795], [-7.717, -0.012, -5.801], [-3.838, 0.007, -5.728], [-0.016, -0.055, -5.79], [-15.369, 0.082, -5.703], [-11.539, 4.08, -3.846], [-7.693, 4.08, -3.846], [-3.846, 4.08, -3.846], [0.0, 4.08, -3.846], [-15.386, 4.08, -3.846], [-9.616, 2.72, -3.846], [-5.77, 2.72, -3.846], [-1.923, 2.72, -3.846], [-17.309, 2.72, -3.846], [-13.462, 2.72, -3.846], [-9.616, 1.36, -1.923], [-5.77, 1.36, -1.923], [-1.923, 1.36, -1.923], [-17.309, 1.36, -1.923], [-13.462, 1.36, -1.923], [-7.693, 0.0, -1.923], [-3.846, 0.0, -1.923], [-19.232, 0.0, -1.923], [-15.386, 0.0, -1.923], [-11.539, 0.0, -1.923], [-7.693, 4.08, 0.0], [-3.846, 4.08, 0.0], [0.0, 4.08, 0.0], [-15.386, 4.08, 0.0], [-11.539, 4.08, 0.0], [-5.77, 2.72, 0.0], [-1.923, 2.72, 0.0], [-17.309, 2.72, 0.0], [-13.462, 2.72, 0.0], [-9.616, 2.72, 0.0], [-5.77, 1.36, 1.923], [-1.923, 1.36, 1.923], [-17.309, 1.36, 1.923], [-13.462, 1.36, 1.923], [-9.616, 1.36, 1.923], [-3.846, 0.0, 1.923], [-19.232, 0.0, 1.923], [-15.386, 0.0, 1.923], [-11.539, 0.0, 1.923], [-7.693, 0.0, 1.923], [-3.846, 4.08, 3.846], [0.0, 4.08, 3.846], [-15.386, 4.08, 3.846], [-11.539, 4.08, 3.846], [-7.693, 4.08, 3.846], [-1.923, 2.72, 3.846], [-17.309, 2.72, 3.846], [-13.462, 2.72, 3.846], [-9.616, 2.72, 3.846], [-5.77, 2.72, 3.846], [-1.928, 1.314, 5.726], [-17.291, 1.419, 5.826], [-13.448, 1.484, 5.814], [-9.62, 1.325, 5.674], [-5.79, 1.303, 5.794], [0.032, 0.008, 5.818], [-15.37, 0.071, 5.831], [-11.555, 0.068, 5.673], [-7.741, -0.089, 5.807], [-3.859, -0.042, 5.836], [-7.854, 3.843, 7.657], [-13.391, 3.065, 7.635], [-1.914, 2.697, 7.592], [-3.859, 4.006, 7.813], [-11.36, 4.304, 7.642], [-19.225, 4.077, 7.774], [-17.258, 2.812, 7.767], [-9.835, 2.518, 7.643], [-5.826, 2.671, 7.73], [-15.378, 4.266, 7.869], [-7.57, -0.453, 9.589], [-3.814, 0.078, 9.685], [-10.903, 0.797, 9.028], [-13.16, 1.59, 9.36], [-1.807, 1.358, 9.482], [-5.89, 1.097, 9.465], [-19.137, 0.036, 9.699], [-17.275, 1.462, 9.7], [-15.159, 0.344, 9.772], [-9.194, 0.786, 10.667], [-1.6, 2.548, 10.64], [-8.37, 2.222, 10.916], [-5.942, 1.591, 11.126], [0.086, 4.929, 11.261], [-12.616, 2.178, 11.485], [-9.718, 5.719, 12.122], [-11.075, 2.731, 11.694], [-14.963, 5.454, 11.382], [-16.598, 3.799, 11.722], [-6.169, 3.916, 11.923], [-12.553, 0.611, 11.999], [-17.358, 2.39, 11.9], [-4.071, 5.275, 11.482], [-3.818, 2.612, 11.914], [-7.229, 2.624, 12.042], [-2.138, 2.533, 12.15], [-13.454, 3.39, 12.253], [-4.79, 1.199, 12.386], [-4.738, 4.013, 12.75], [-12.974, 4.832, 12.994], [-15.928, 5.005, 12.676], [-18.7, 2.869, 12.804], [-16.643, 1.194, 12.83], [-0.122, 4.505, 12.814], [-1.753, 3.97, 12.856], [-1.782, 1.234, 12.953], [-9.684, 5.257, 13.703], [-10.563, 2.708, 13.258], [-8.506, 3.252, 13.901], [-6.548, 1.462, 13.949], [-11.592, 4.234, 14.758], [-14.037, 0.061, 14.834], [-18.852, 5.359, 14.853], [-4.5, 3.014, 14.806], [-4.286, 0.218, 14.458], [-16.318, 4.218, 14.807], [-11.391, 1.497, 14.927], [-8.686, 0.96, 15.321], [-13.953, 2.739, 14.967], [-16.441, 1.439, 14.955], [-6.714, 4.63, 15.209], [-18.756, 2.707, 14.977], [-1.941, 1.382, 14.978], [-2.007, 4.081, 15.008], [-18.814, 2.769, 16.966], [-18.808, 0.072, 16.995], [-16.4, 1.44, 16.967], [-14.002, 2.791, 17.042], [-16.414, 4.136, 17.017], [-14.014, 0.087, 17.037], [-11.609, 1.424, 17.096], [-9.198, 2.774, 17.119], [-11.599, 4.16, 17.032], [-9.203, 0.098, 17.15], [-6.841, 1.429, 17.126], [-4.429, 2.78, 17.042], [-6.822, 4.141, 17.142], [-4.418, 0.08, 17.038], [-2.012, 1.423, 16.985], [-2.025, 4.146, 16.987], [-0.402, 4.151, 17.979], [-0.404, 1.419, 17.987], [-17.224, 2.792, 17.99], [-14.833, 4.162, 18.017], [-17.229, 0.064, 17.991], [-14.82, 1.433, 18.015], [-12.42, 2.798, 18.04], [-10.025, 4.141, 18.066], [-12.426, 0.071, 18.048], [-10.029, 1.441, 18.117], [-7.631, 2.777, 18.107], [-5.203, 4.149, 18.057], [-7.617, 0.075, 18.136], [-5.221, 1.426, 18.049], [-2.828, 2.782, 18.005], [-2.831, 0.072, 18.004], [-1.206, 0.062, 18.994], [-1.211, 2.789, 18.987], [-18.048, 4.148, 18.99], [-15.649, 0.079, 19.014], [-18.048, 1.428, 18.989], [-15.655, 2.796, 19.009], [-13.253, 4.153, 19.038], [-10.857, 0.064, 19.074], [-13.251, 1.438, 19.043], [-10.857, 2.806, 19.071], [-8.448, 4.148, 19.101], [-6.004, 0.067, 19.088], [-8.434, 1.433, 19.116], [-6.006, 2.792, 19.079], [-3.601, 4.146, 19.032], [-3.6, 1.428, 19.034], [-18.046, 1.435, 21.007], [-18.042, 4.157, 21.01], [-15.641, 0.082, 21.025], [-13.249, 1.445, 21.044], [-15.648, 2.805, 21.022], [-13.248, 4.165, 21.041], [-10.843, 0.082, 21.062], [-8.422, 1.438, 21.088], [-10.848, 2.806, 21.059], [-8.43, 4.16, 21.08], [-6.002, 0.074, 21.081], [-3.604, 1.431, 21.047], [-6.008, 2.795, 21.074], [-3.608, 4.154, 21.047], [-1.204, 0.069, 21.014], [-1.212, 2.792, 21.009], [-18.045, 1.441, 23.009], [-18.036, 4.165, 23.012], [-15.638, 0.087, 23.029], [-13.254, 1.451, 23.05], [-15.648, 2.817, 23.025], [-13.25, 4.177, 23.05], [-10.822, 0.093, 23.065], [-8.406, 1.44, 23.078], [-10.843, 2.809, 23.054], [-8.408, 4.171, 23.075], [-5.99, 0.081, 23.091], [-3.608, 1.432, 23.061], [-6.006, 2.8, 23.081], [-3.613, 4.161, 23.061], [-1.205, 0.074, 23.024], [-1.213, 2.795, 23.016], [-18.836, 2.8, 24.024], [-18.842, 0.085, 24.031], [-16.466, 1.452, 24.024], [-14.093, 2.818, 24.049], [-16.46, 4.171, 24.047], [-14.084, 0.092, 24.06], [-11.661, 1.447, 24.04], [-9.225, 2.806, 24.037], [-11.659, 4.176, 24.035], [-9.209, 0.087, 24.063], [-6.81, 1.441, 24.08], [-4.409, 2.794, 24.074], [-6.813, 4.161, 24.076], [-4.413, 0.081, 24.086], [-1.993, 1.441, 24.044], [-1.999, 4.148, 24.037], [-0.409, 4.157, 24.999], [-0.411, 1.444, 25.047], [-17.251, 2.806, 25.002], [-14.882, 4.174, 25.082], [-17.259, 0.1, 25.033], [-14.905, 1.459, 25.028], [-12.485, 2.821, 25.008], [-10.054, 4.168, 25.03], [-12.47, 0.087, 25.044], [-10.054, 1.448, 25.028], [-7.662, 2.799, 25.016], [-5.224, 4.151, 25.083], [-7.615, 0.081, 25.076], [-5.219, 1.448, 25.097], [-2.805, 2.78, 25.036], [-2.787, 0.083, 25.069]]}}], "notes_on_the_results": {"notes": ["at electron barriers under 0.11 eV the Fermi level is inside r²SCAN's own conduction band, whose electrons may hold the barrier up", "in all of its cells the two crystals have mixed, so the interface isn't abrupt: the barrier there is that of the mixed layer found, and not of the contact's own crystal and face, and the interface energy includes the heat of that reaction, as far as this thin cell and short search let it go", "the search could add or remove atoms at the chemical potentials given, as if from a reservoir, and the interface energy includes what that gained; had the two crystals been their only source, with pure elements left over, the same cells would give −3.40 J/m², or less if those elements reacted in turn"]}, "run_times": ["structure search with the learned potential PET-MAD, 2 runs (240 to 310 atoms): 872 to 1,064 s each on 16 vCPUs (AMD EPYC, Intel Xeon).", "r²SCAN relaxation in our DFT code (240 atoms): 1,263 s on 16 vCPUs (AMD EPYC).", "r²SCAN single point in our DFT code (240 atoms): 2,918 s on 16 vCPUs (AMD EPYC).", "r²SCAN relaxation in our DFT code (310 atoms): 1,491 s on 60 vCPUs (AMD EPYC).", "r²SCAN single point in our DFT code (310 atoms): 301 s on 60 vCPUs (AMD EPYC)."]}